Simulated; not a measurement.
{"formula": "CaEuAu2In4", "space_group": "Amm2", "property": "Bader charges", "method": {"name": "r²SCAN, with Bader's analysis of the density", "program": "our DFT code", "known_error": "In our tests on over 100 crystals, our DFT code's and VASP's mean charges of an element differed by 0.01 e in the median, and by about 0.3 e at most, in perchlorates, where our DFT code's match a calculation with all the electrons."}, "notes": ["Sites are numbered by element in the order of the structure's list, and are given only where an element's atoms differ by 0.05 e or more.", "A Bader charge is not an oxidation state: in a salt it's usually smaller, and in an alloy it also counts how the atoms share the space.", "Our own script averages the atoms' charges, and gives any maximum of the density on a bond between two like atoms of a non-metal or metalloid to those atoms.", "Electrons between the atoms, as in an electride, count as an atom's unless the density has a maximum there.", "The values leave out spin–orbit coupling.", "The remaining notes are on the crystal's structure and ground state.", "r²SCAN puts Eu's filled 4f levels too high, which narrows the gap of a compound of divalent Eu or closes it, and its volume can be 5% too small.", "r²SCAN can choose the wrong magnetic order in a metal."], "caution": "The crystal's structure or ground state is in some doubt; see the notes after the results.", "values": {"mean_charges_e": {"Ca": 1.4, "Eu": 1.3, "Au": -1.34, "In": -0.01}, "charges_of_unlike_sites_e": {"Au1": -1.37, "Au2": -1.3}, "mean_basin_volumes_Å3": {"Ca": 15.0, "Eu": 21.0, "Au": 28.2, "In": 25.1}}, "structure": {"cell": {"a": 7.574, "b": 4.62, "c": 11.016}, "sites": [["Ca", "2a", 0, 0, 0], ["Eu", "2b", 0.5, 0, 0.151], ["Au", "2a", 0, 0, 0.2857], ["Au", "2b", 0.5, 0, 0.8645], ["In", "4c", 0.1975, 0, 0.7118], ["In", "4c", 0.2998, 0, 0.4406]], "relaxed_in": "r²SCAN", "starting_structure": "a calculated one from the Open Quantum Materials Database"}, "ground_state": {"method": "r²SCAN", "program": "our DFT code", "energy_above_hull_meV_per_atom": 1, "magnetic_order": "antiferromagnetic", "kind_of_order_is_decided_in_this_method": false}, "notes_on_the_results": {"notes": ["The remaining notes are on the crystal's structure and ground state.", "The magnetic order is undecided, since the lowest states are too close to rank with confidence.", "Spin–orbit coupling takes the ground state's density of states at the Fermi level from 0.37 to 0.47 per eV per atom."]}, "run_times": {"this_property": ["Our DFT code, r²SCAN single point with Bader charges (16 atoms, 288 k-points, spin-polarised): 1.9 min on 16 vCPUs (AMD EPYC)."]}}